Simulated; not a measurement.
{"title": "Selective deposition: binding and first reactions of SiMe₂(nBu)(NMe₂) [butyl(dimethylamino)dimethylsilane] on bare Cu(111)", "notation": "A star marks what is bound to the surface. Me is methyl, nBu is butyl and NMe₂ is dimethylamido.", "series": [{"series": "Selective deposition: SiMe₂(nBu)(NMe₂) [butyl(dimethylamino)dimethylsilane] on each surface", "what_changes": "the surface"}, {"series": "Selective deposition: each inhibitor on bare Cu(111)", "what_changes": "the inhibitor"}], "method": {"slab": "The slab was cut from the bulk crystal, with 4 atomic layers. The lowest 2 are held at the bulk's places. Its pattern was then repeated in a wider cell. For this record DFT relaxed all but the 54 held atoms of the slab's 108 (Cu₁₀₈), in a periodic cell of 13.08 by 13.08 Å at 120° (1.48 nm²) that is 30 Å high.", "dft": "Plane-wave PAW DFT, with a cutoff of 510 eV (around which the plane waves fade out), a 3×3 mesh of k-points shifted from Γ by 0.5 and 0.5 of a step, Gaussian smearing of 0.2 eV and a dipole correction. Each gas is one molecule in a box, at the same cutoff. Structures were converged on r²SCAN+rVV10's own forces, to 0.03 eV/Å unless a doubt says otherwise, by our optimiser, in which a learned potential only chooses the next point. Each energy is then a single point with a search for lower electronic states, magnetic ones included. The values in optB88-vdW, rev-vdW-DF2 and RPBE are such single points on r²SCAN+rVV10's structures, and not those methods' own minima or saddles. RPBE has no dispersion term, so can put a state that dispersion binds, as it does a large adsorbed molecule, far too high.", "search_for_poses": "Poses of the whole molecule were proposed by the learned potential PET-MAD-S 1.6.0 and another learned potential, from 240 starts and by brief heating. DFT relaxed 6 of the lowest. The bound state is the lowest that stayed whole, of those and of the reactions' own starts, and a lower one may exist.", "search_for_reactions": "The sorts of reaction were chosen by rule, from the molecule's groups and the face's sites. Each was searched with the potential PET-MAD (PET-MAD-S 1.6, learned from r²SCAN without spin), with D3(BJ) added, from many docked starts at a few sites of each kind and from the lowest poses, by climbing from half-made bonds and by driving them. DFT followed the likeliest paths of the likeliest sorts, going by their tops and by how firmly their products are held. A product is its own path's, and a lower one may lie at another site. A saddle has a negative curvature in DFT, and was followed down on both sides. No barrier was searched for between the gas, the bound state and a path's own start. A lower path, or another reaction altogether, may exist.", "warnings": "The optimiser's points go through the program's interface for dynamics, which can warn of a trajectory's energy whenever the search jumps to an unrelated structure. A real change of electronic state at a given structure shows against its single point, and is then listed as a doubt.", "states": "All of these are r²SCAN+rVV10's, unless a key names another method. An atom's number is its place in the cell, and a bonded neighbour is any atom within about 1.3 times the sum of the covalent radii, which at a saddle can be a mere contact. Energies count from the surface before the step, with any arriving gas far away. An imaginary wavenumber is from DFT's curvature along a direction that the optimiser's model gave, so its size is a lower limit. Where a molecule has no bound empty level, its LUMO is a state of its box. A d band's centre is taken from 10 eV below the Fermi level to 5 eV above. The dipole is the whole cell's, and is positive where its positive end is on top. Lists of vibrations hold the other atoms still, and so can give a smaller imaginary one. Positions are those of the molecule and the atoms that hold it, with the vacuum along +z."}, "known_errors": ["This method's transition states missed our check against measurements: r²SCAN+rVV10 put 18 of 19, mostly of small molecules on silicon and metals, lower against the gas than experiments do, and was off by 0.38 eV on average (76% of their mean size, or 3.7 decades in a rate at 250 °C), and rev-vdW-DF2 by 0.30 eV (59%). A second check judged r²SCAN+rVV10's mean errors by pass marks that we fixed beforehand. Its measurements are mostly of small molecules, and its desorptions mostly of weakly bound ones, near 200 K. The 55 free-energy barriers to desorption from metals were 22% off, mostly too high, which passes, but is no better than guessing one value for all (rev-vdW-DF2 was 30% off, mostly too low, and misses). Without Au and Ag r²SCAN+rVV10's error is 32%, which would miss. The 31 on bare oxides and graphite were 18% off, which passes (rev-vdW-DF2 was 29% off, and misses). The 20 prefactors of desorption were 1.5 decades off, mostly too high, which only just passes, but is no better than guessing one value for all. The 16 free-energy barriers to a first reaction on metals were 26% off, mostly too low, which misses (rev-vdW-DF2 was 26% off, mostly too low, and misses). The 14 free-energy barriers to a layer's decomposition on metals were 51% off, mostly too high, which misses, and is no better than guessing one value for all (rev-vdW-DF2 was 50% off, and misses). The worst was four times too high, in a perfect layer that left its fragments no free site, and 3 more layers gave no value. The 10 chances that a precursor reacts at a collision were 4.2 decades off, too high in 8, which misses, and is no better than guessing one value for all (rev-vdW-DF2 was 4.0 decades off, too high in 8, and misses). About half of those references are our estimates from the dose that saturates a face, whereas the calculation is for its best site. The 12 chances that H₂ or CH₄ reacts at a collision with a metal were 1.6 decades off, too high in 12, which passes (rev-vdW-DF2 was 1.0 decades off, too high in 10, and passes). The 43 full layers' densities were 27% off, which misses. On metals the outcome was right for 42 of 43 molecules that react on heating, and 18 of 27 that leave whole, which misses. Another 5 of its slowest cases hadn't ended. No rate was checked for a precursor of Mo, Ru or Hf, on a native oxide, or for any precursor on a layer.", "In r²SCAN+rVV10, 39 bound states moved by 0.02 eV on average (1% of the binding), and by 0.2 eV at most. The tops of 34 fastest reactions moved by 0.11 eV (11% of the barrier): four were lower by 0.1 to 0.5 eV, and three were higher, the worst by 0.8 and 1.2 eV. Once a slower reaction's top fell by 0.5 eV, which made it the fastest. Both searches share their potentials and their rules for sites, so they can miss the same path.", "Outside the rates, energies are electronic ones, extrapolated to no smearing, with no zero-point, thermal or entropy terms and no spin–orbit coupling. They hold for this slab and coverage, and the slab's size wasn't varied for this case.", "The face is one ideal slab, without steps, defects or impurities other than any that its description names, and it carries one such molecule in each cell.", "These are calculated steps on ideal slabs, and no forecast of whether or where a film grows, even where the methods agree. A rule that we built on such steps called 22 of 50 published cases of selective deposition rightly (44%), where always saying “no selectivity” gets 25."], "binding": {"value": {"quantity": "adsorption energy, which is negative where it binds. With its sign turned it's the barrier to desorption, if none lies in the way of adsorption", "eV": {"r²SCAN+rVV10": -1.31, "optB88-vdW": -1.15, "rev-vdW-DF2": -0.95, "RPBE": 0.98}, "agreement": "The slab's 3 methods with dispersion agree on the sign, and span 0.36 eV, or 27% of r²SCAN+rVV10's value. RPBE, without dispersion, has the opposite sign to r²SCAN+rVV10."}, "relaxed_poses_above_the_lowest_in_r²SCAN+rVV10_eV": "0.00, 0.00, 0.00, 0.05, 0.22, 0.22. These are the relaxations' own energies, before any search for a lower magnetic state.", "held_by": "1 bond between its N and the face's Cu", "shortest_distances_Å": {"its N to the face's Cu": 2.3}, "its_most_stretched_bond": "Si–N, by 4%", "states": {"the surface alone": {"bonded_neighbours_Å": {"Cu83": "9 Cu at 2.50 to 2.52", "Cu84": "9 Cu at 2.50 to 2.52"}, "bader_charges_e": {"Cu83": -0.03, "Cu84": -0.03}, "work_function_eV": 4.94, "d_band_centres_from_the_fermi_level_eV": {"Cu83": -2.64, "Cu84": -2.64}, "dipole_e_Å": 0.01}, "the free molecule": {"bonded_neighbours_Å": {"Si109": "N132 1.73, C114 1.87, C121 1.88, C110 1.88", "H129": "C121 1.10", "N132": "C133 1.45, C131 1.45, Si109 1.73"}, "bader_charges_e": {"Si109": 3.01, "H129": -0.03, "N132": -1.51}, "homo_lumo_gap_eV": {"r²SCAN+rVV10": 4.76}}, "the bound molecule": {"bonded_neighbours_Å": {"Cu83": "9 Cu at 2.47 to 2.54", "Cu84": "N132 2.30, 9 Cu at 2.54 to 2.69", "Si109": "N132 1.81, C114 1.86, C121 1.87, C110 1.88", "H129": "C121 1.11", "N132": "C133 1.48, C131 1.48, Si109 1.81, Cu84 2.30"}, "bader_charges_e": {"Cu83": -0.02, "Cu84": 0.15, "Si109": 2.98, "H129": -0.02, "N132": -1.42, "sum over the atoms from the gas": -0.01}, "work_function_eV": 3.92, "dipole_e_Å": 0.85}}, "vibrations": {"method": "r²SCAN+rVV10, harmonic, with imaginary wavenumbers written as negative", "moving_atoms": "C8H21NSi", "zero_point_energy_less_the_reactants_eV": -0.02, "wavenumbers_per_cm": [3109, 3096, 3092, 3083, 3082, 3073, 3053, 3045, 3019, 3018, 3008, 3001, 2998, 2991, 2979, 2948, 2944, 2944, 2938, 2875, 2861, 1492, 1485, 1479, 1476, 1469, 1466, 1453, 1451, 1450, 1447, 1441, 1427, 1414, 1410, 1406, 1392, 1367, 1322, 1312, 1284, 1273, 1266, 1237, 1209, 1195, 1160, 1123, 1099, 1088, 1065, 1034, 1019, 1014, 913, 895, 869, 843, 803, 780, 746, 744, 714, 682, 665, 634, 590, 427, 414, 377, 328, 301, 297, 271, 262, 247, 239, 220, 212, 196, 172, 156, 152, 145, 117, 114, 87, 80, 66, 58, 44, 39, 17]}, "positions_Å": "Cu83 -1.47 2.51 12.12; Cu84 0.73 3.76 12.42; Si109 0.26 2.57 15.66; C110 0.53 2.92 17.48; H111 0.06 2.12 18.06; H112 1.59 2.92 17.76; H113 0.09 3.86 17.82; C114 1.23 1.03 15.26; H115 2.30 1.20 15.21; H116 0.93 0.57 14.31; H117 1.04 0.29 16.04; C118 -4.10 -0.62 15.61; C119 -3.60 0.81 15.47; C120 -2.09 0.93 15.59; C121 -1.58 2.36 15.38; H122 -3.87 -1.02 16.60; H123 -3.62 -1.27 14.87; H124 -5.18 -0.68 15.46; H125 -4.08 1.46 16.20; H126 -3.90 1.20 14.48; H127 -1.62 0.26 14.86; H128 -1.78 0.56 16.58; H129 -1.84 2.67 14.35; H130 -2.13 3.05 16.03; C131 0.01 5.17 15.03; N132 0.83 3.98 14.70; C133 2.23 4.30 15.05; H134 -1.03 5.00 14.76; H135 0.37 6.04 14.47; H136 0.07 5.42 16.10; H137 2.89 3.46 14.82; H138 2.34 4.56 16.11; H139 2.57 5.16 14.46"}, "reactions": [{"sort": "scission of one of its C–H bonds", "equation": "SiMe₂(nBu)(NMe₂) → C₈H₂₀NSi* + H*, by C–H scission", "reacting_bonds": {"where_the_path's_search_began": "at a C bonded to three H and one Si, over one Cu atom", "bonds_to_break": ["C114–H116"], "pairs_that_the_search_drew_together": ["H116–Cu100", "C114–Cu100"]}, "outcome": "One saddle was found on the path. The product has a lower form, which a learned potential found and DFT relaxed, and the way to it wasn't calculated. The reaction energy is that form's.", "doubts": ["Some of these results are doubtful; see the notes after them."], "values": [{"quantity": "barrier, from the bound molecule to the highest saddle", "eV": {"r²SCAN+rVV10": 1.17, "optB88-vdW": 1.39, "rev-vdW-DF2": 1.28, "RPBE": 1.58}, "agreement": "The slab's 3 methods with dispersion span 0.22 eV, or 19% of r²SCAN+rVV10's value."}, {"quantity": "energy of the highest saddle, from the reactants apart", "eV": {"r²SCAN+rVV10": -0.14, "optB88-vdW": 0.25, "rev-vdW-DF2": 0.33, "RPBE": 2.56}, "agreement": "The slab's 3 methods with dispersion disagree on the sign, and span 0.47 eV, or 336% of r²SCAN+rVV10's value. RPBE, without dispersion, has the opposite sign to r²SCAN+rVV10."}, {"quantity": "reaction energy with all the products on the surface, from the reactants apart", "eV": {"r²SCAN+rVV10": -1.04, "optB88-vdW": -0.48, "rev-vdW-DF2": -0.41, "RPBE": 1.82}, "agreement": "The slab's 3 methods with dispersion agree on the sign, and span 0.63 eV, or 61% of r²SCAN+rVV10's value. RPBE, without dispersion, has the opposite sign to r²SCAN+rVV10."}], "states": [{"state": "the path's start", "is": "a minimum", "energy_eV": -1.31, "lengths_Å": {"C114–H116": 1.1, "H116–Cu100": 2.31, "C114–Cu100": 3.21}, "bonded_neighbours_Å": {"Cu100": "9 Cu at 2.47 to 2.54", "C114": "H115 1.09, H117 1.09, H116 1.10, Si109 1.86", "H116": "C114 1.10"}, "bader_charges_e": {"Cu100": -0.01, "C114": -0.78, "H116": 0.01, "sum over the atoms from the gas": -0.01}, "work_function_eV": 3.92, "dipole_e_Å": 0.85, "other_bonds_since_the_reactants": "Cu82–N132 formed"}, {"state": "the saddle", "is": "a saddle", "energy_eV": -0.14, "lengths_Å": {"C114–H116": 1.68, "H116–Cu100": 1.61, "C114–Cu100": 2.14}, "imaginary_wavenumber_per_cm": 988, "bonded_neighbours_Å": {"Cu100": "H116 1.61, C114 2.14, 9 Cu at 2.55 to 2.62", "C114": "H115 1.09, H117 1.10, Si109 1.85, Cu100 2.14", "H116": "Cu100 1.61, Cu96 1.83"}, "bader_charges_e": {"Cu100": 0.17, "C114": -0.97, "H116": -0.1, "sum over the atoms from the gas": -0.26}, "work_function_eV": 3.88, "dipole_e_Å": 0.88, "other_bonds_since_the_reactants": "Cu82–N132 and Cu96–H116 formed"}, {"state": "the path's end", "is": "a minimum", "energy_eV": -0.91, "lengths_Å": {"C114–H116": 2.87, "H116–Cu100": 1.74, "C114–Cu100": 2.16}, "bonded_neighbours_Å": {"Cu100": "H116 1.74, C114 2.16, 9 Cu at 2.50 to 2.63", "C114": "H117 1.10, H115 1.12, Si109 1.87, Cu100 2.16, Cu99 2.17", "H116": "Cu101 1.67, Cu96 1.69, Cu100 1.74"}, "bader_charges_e": {"Cu100": 0.23, "C114": -1.12, "H116": -0.3, "sum over the atoms from the gas": -0.64}, "work_function_eV": 3.97, "dipole_e_Å": 0.8, "other_bonds_since_the_reactants": "Cu82–N132, Cu96–H116, Cu99–C114 and Cu101–H116 formed"}, {"state": "the settled product", "bonded_neighbours_Å": {"Cu100": "C114 2.09, 9 Cu at 2.51 to 2.58", "C114": "H117 1.10, H115 1.12, Si109 1.87, Cu100 2.09, Cu99 2.29", "H116": "Cu92 1.72, Cu96 1.72, Cu97 1.73"}, "bader_charges_e": {"Cu100": 0.13, "C114": -1.11, "H116": -0.3}, "work_function_eV": 3.94, "dipole_e_Å": 0.82}], "vibrations_at_its_top": {"method": "r²SCAN+rVV10, harmonic, with imaginary wavenumbers written as negative", "moving_atoms": "C8H21NSi", "zero_point_energy_less_the_reactants_eV": -0.17, "wavenumbers_per_cm": [3109, 3091, 3084, 3075, 3061, 3058, 3055, 3020, 3017, 3015, 3011, 3010, 3009, 2996, 2982, 2951, 2945, 2928, 2900, 2868, 1493, 1486, 1479, 1478, 1470, 1466, 1454, 1451, 1450, 1445, 1443, 1437, 1417, 1409, 1394, 1368, 1345, 1326, 1312, 1287, 1265, 1242, 1209, 1196, 1164, 1125, 1102, 1086, 1064, 1037, 1018, 1013, 990, 916, 899, 881, 867, 807, 776, 752, 722, 711, 685, 661, 619, 596, 531, 432, 419, 384, 375, 332, 318, 302, 265, 262, 244, 232, 219, 205, 189, 176, 164, 142, 133, 115, 107, 78, 65, 62, 49, 27, -988]}, "positions_Å": {"the saddle": "Cu82 -1.45 5.02 12.37; Cu96 -1.44 10.11 12.13; Cu100 -1.47 7.56 12.30; Si109 -0.91 6.46 15.28; C110 -1.44 6.53 17.08; H111 -0.95 7.39 17.56; H112 -2.52 6.67 17.20; H113 -1.15 5.64 17.64; C114 -1.65 7.91 14.41; H115 -2.75 7.95 14.44; H116 -0.84 8.75 13.19; H117 -1.31 8.82 14.92; C118 3.62 9.31 15.67; C119 3.06 7.91 15.49; C120 1.54 7.89 15.48; C121 0.96 6.49 15.25; H122 3.34 9.73 16.64; H123 3.24 9.99 14.89; H124 4.71 9.32 15.60; H125 3.44 7.24 16.26; H126 3.42 7.50 14.53; H127 1.19 8.57 14.69; H128 1.16 8.30 16.43; H129 1.35 6.09 14.29; H130 1.34 5.79 16.02; C131 -0.73 3.76 15.05; N132 -1.52 4.92 14.58; C133 -2.93 4.70 14.98; H134 -0.75 3.68 16.15; H135 0.31 3.85 14.72; H136 -1.14 2.84 14.63; H137 -3.01 4.54 16.06; H138 -3.32 3.81 14.48; H139 -3.55 5.55 14.69", "the settled product": "Cu82 -1.42 4.98 12.35; Cu92 -1.45 12.60 12.18; Cu96 -1.44 10.11 12.14; Cu97 0.73 11.34 12.18; Cu99 -3.66 6.30 12.15; Cu100 -1.48 7.55 12.22; Si109 -1.55 6.63 15.10; C110 -2.32 6.66 16.81; H111 -3.35 6.32 16.81; H112 -1.76 6.04 17.52; H113 -2.31 7.68 17.19; C114 -2.72 7.45 13.90; H115 -3.65 6.85 14.09; H116 -0.73 11.35 13.10; H117 -2.99 8.44 14.30; C118 1.63 10.93 15.82; C119 1.60 9.42 15.63; C120 0.19 8.86 15.49; C121 0.17 7.34 15.27; H122 1.10 11.22 16.73; H123 1.14 11.44 14.98; H124 2.65 11.31 15.88; H125 2.11 8.92 16.46; H126 2.17 9.16 14.72; H127 -0.31 9.36 14.65; H128 -0.39 9.13 16.38; H129 0.79 7.10 14.40; H130 0.65 6.85 16.12; C131 -0.21 4.24 15.07; N132 -1.43 4.91 14.56; C133 -2.59 4.11 15.01; H134 -0.20 4.21 16.17; H135 0.69 4.74 14.72; H136 -0.19 3.20 14.71; H137 -2.60 4.01 16.10; H138 -2.55 3.11 14.57; H139 -3.53 4.58 14.69"}, "notes_on_the_results": {"doubts": ["Another proposed path, which might be lower, came to nothing in DFT. The path has a hump, at which no saddle was found."]}}, {"sort": "scission of its Si–NMe₂ bond", "equation": "SiMe₂(nBu)(NMe₂) → SiMe₂(nBu)* + NMe₂*", "reacting_bonds": {"where_the_path's_search_began": "over one Cu atom", "bonds_to_break": ["Si109–N132"], "pairs_that_the_search_drew_together": ["Si109–Cu89", "N132–Cu89"]}, "outcome": "One saddle was found on the path.", "values": [{"quantity": "barrier, from the bound molecule to the highest saddle", "eV": {"r²SCAN+rVV10": 1.9, "optB88-vdW": 1.92, "rev-vdW-DF2": 1.86, "RPBE": 2.09}, "agreement": "The slab's 3 methods with dispersion span 0.06 eV, or 3% of r²SCAN+rVV10's value."}, {"quantity": "energy of the highest saddle, from the reactants apart", "eV": {"r²SCAN+rVV10": 0.59, "optB88-vdW": 0.77, "rev-vdW-DF2": 0.91, "RPBE": 3.06}, "agreement": "The slab's 3 methods with dispersion agree on the sign, and span 0.32 eV, or 54% of r²SCAN+rVV10's value. RPBE, without dispersion, has the same sign as r²SCAN+rVV10."}, {"quantity": "reaction energy with all the products on the surface, from the reactants apart", "eV": {"r²SCAN+rVV10": -0.8, "optB88-vdW": -0.38, "rev-vdW-DF2": -0.28, "RPBE": 1.86}, "agreement": "The slab's 3 methods with dispersion agree on the sign, and span 0.52 eV, or 65% of r²SCAN+rVV10's value. RPBE, without dispersion, has the opposite sign to r²SCAN+rVV10."}], "states": [{"state": "the saddle", "is": "a saddle", "energy_eV": 0.59, "lengths_Å": {"Si109–N132": 2.47, "Si109–Cu89": 2.48, "N132–Cu89": 2.06}, "imaginary_wavenumber_per_cm": 196, "bonded_neighbours_Å": {"Cu89": "N132 2.06, Si109 2.48, Cu107 2.50, Cu94 2.51, Cu88 2.55, Cu108 2.57, Cu93 2.63, Cu99 2.67", "Si109": "C110 1.89, C114 1.90, C121 1.90, Cu89 2.48", "N132": "C131 1.47, C133 1.47, Cu89 2.06, Cu94 2.24"}, "bader_charges_e": {"Cu89": 0.07, "Si109": 2.44, "N132": -1.12, "sum over the atoms from the gas": -0.14}, "work_function_eV": 3.98, "dipole_e_Å": 0.8, "other_bonds_since_the_reactants": "Cu94–N132 formed"}, {"state": "the path's end", "is": "a minimum", "energy_eV": -0.8, "lengths_Å": {"Si109–N132": 5.2, "Si109–Cu89": 4.45, "N132–Cu89": 2.01}, "bonded_neighbours_Å": {"Cu89": "N132 2.01, 9 Cu at 2.53 to 2.62", "Si109": "C114 1.90, C110 1.90, C121 1.91, Cu85 2.57, Cu105 2.57, Cu107 2.65", "N132": "C133 1.47, C131 1.47, Cu89 2.01, Cu94 2.01"}, "bader_charges_e": {"Cu89": 0.19, "Si109": 2.12, "N132": -1.09, "sum over the atoms from the gas": -0.46}, "work_function_eV": 4.12, "dipole_e_Å": 0.68, "other_bonds_since_the_reactants": "Cu85–Si109, Cu94–N132, Cu105–Si109 and Cu107–Si109 formed"}]}], "rates": {"about": "Rates are by transition-state theory, from each named method's energies on r²SCAN+rVV10's structures, with a value for each temperature. The spread is the range of the methods' logarithms. rev-vdW-DF2 and optB88-vdW are close kin, so their agreement shows little. Gases are ideal, with their translation, rigid rotation, symmetry number and spin. Calculated vibrations are r²SCAN+rVV10's harmonic ones, of the whole molecule and of the surface's light atoms that it engages. A small imaginary one counts as real, and any under 50 cm⁻¹ is raised to that. Estimated vibrations come from a rule of ours, which turns a gas's rigid motions into soft vibrations and is fitted to calculated ones, so their prefactors are only typical ones. On 919 calculated states, most of them outside that fit, it misses the free energy's thermal part by 12% on average (about 13-fold in a rate at 280 °C), and by far more with bulky ligands, so it's shifted to match a like calculated state where there is one. Every site is taken to cover 0.2 nm², to match the calculated one, to ignore its neighbours and to trap each molecule that strikes it while it's empty. Desorption follows from that by detailed balance. “At once” marks a constant over kT/h, about 10¹³ s⁻¹, where this theory fails and no spread is given. A reaction's rate is how fast an unreacted site is converted for good, if that were its only reaction. A product can fall back until its by-product leaves, or until a further step uses it up, which is assumed to take a second. Only the time that a site spends unreacted is counted, so a rate can exceed that step's. An H atom that splits off an arriving molecule on a metal is assumed not to return. The rate includes the wait for a molecule, so it can't exceed the collisions, and methods that all reach that limit may still differ on the barrier. Tunnelling, other conformers and a weakly bound molecule's free gliding are left out, so the spread isn't the whole error. These are single steps on an ideal face, and not rates of growth.", "celsius": [150, 250, 350, 450], "gas_pressure_Pa": 10, "log10_collisions_with_a_site_per_second": [4.3, 4.3, 4.2, 4.2], "the_whole_molecule": {"vibrations": "calculated", "entropy_of_adsorption_J_per_mol_K_at_250_C_and_1_bar": -216, "desorption": {"log10_prefactor_per_second_at_250_C": 19.3, "arrhenius_activation_energy_eV_at_250_C": {"r²SCAN+rVV10": 1.26, "rev-vdW-DF2": 0.9, "optB88-vdW": 1.1}, "log10_rate_constant_per_second": {"r²SCAN+rVV10": [4.3, 7.2, 9.1, 10.5], "rev-vdW-DF2": [8.6, 10.7, 12.0, 13.0], "optB88-vdW": [6.2, 8.8, 10.4, 11.6], "spread": [4.3, 3.5, 2.9, 2.5]}}, "log10_share_of_sites_taken_if_it_did_not_react": {"r²SCAN+rVV10": [-0.3, -2.9, -4.9, -6.3], "rev-vdW-DF2": [-4.3, -6.4, -7.8, -8.8], "optB88-vdW": [-1.9, -4.5, -6.2, -7.4], "spread": [4.0, 3.5, 2.9, 2.5]}}, "reactions": [{"equation": "SiMe₂(nBu)(NMe₂) → C₈H₂₀NSi* + H*, by C–H scission", "note": "By r²SCAN+rVV10 at 150 °C its H could return within a second, so its rate holds only if that H is carried off.", "vibrations": "calculated", "over_its_transition_state_from_the_bound_molecule": {"log10_prefactor_per_second_at_250_C": 12.0, "arrhenius_activation_energy_eV_at_250_C": {"r²SCAN+rVV10": 1.03, "rev-vdW-DF2": 1.13, "optB88-vdW": 1.25}, "log10_rate_constant_per_second": {"r²SCAN+rVV10": [-0.3, 2.1, 3.7, 4.8], "rev-vdW-DF2": [-1.5, 1.1, 2.8, 4.1], "optB88-vdW": [-2.9, -0.1, 1.9, 3.3], "spread": [2.6, 2.2, 1.8, 1.5]}}, "log10_reverse_rate_constant_per_second": {"r²SCAN+rVV10": [2.5, 4.5, 5.9, 6.9], "rev-vdW-DF2": [4.4, 6.1, 7.2, 8.0], "optB88-vdW": [4.6, 6.2, 7.4, 8.2], "spread": [2.1, 1.7, 1.5, 1.3]}, "log10_chance_that_a_colliding_molecule_reacts_before_it_leaves": {"r²SCAN+rVV10": [-4.6, -5.1, -5.5, -5.7], "rev-vdW-DF2": [-10.1, -9.6, -9.2, -8.9], "optB88-vdW": [-9.1, -8.8, -8.6, -8.3], "spread": [5.5, 4.5, 3.7, 3.2]}, "log10_rate_per_site_per_second_if_it_were_the_only_reaction": {"r²SCAN+rVV10": [-0.6, -0.9, -1.2, -1.5], "rev-vdW-DF2": [-5.8, -5.3, -5.0, -4.7], "optB88-vdW": [-4.8, -4.6, -4.3, -4.1], "spread": [5.2, 4.4, 3.8, 3.2]}}, {"equation": "SiMe₂(nBu)(NMe₂) → SiMe₂(nBu)* + NMe₂*", "note": "By r²SCAN+rVV10 at 350 °C its product mostly falls back, so its rate rests on the assumed further step, and would be higher if that is quicker, as when its parts move apart on the metal or one of them desorbs.", "vibrations": "calculated and estimated", "over_its_transition_state_from_the_bound_molecule": {"log10_prefactor_per_second_at_250_C": 12.0, "log10_rate_constant_per_second": {"r²SCAN+rVV10": [-9.6, -5.4, -2.6, -0.6], "rev-vdW-DF2": [-9.1, -5.1, -2.3, -0.3], "optB88-vdW": [-9.8, -5.7, -2.8, -0.8], "spread": [0.7, 0.6, 0.5, 0.5]}}, "log10_rate_per_site_per_second_if_it_were_the_only_reaction": {"r²SCAN+rVV10": [-9.9, -8.6, -9.4, -10.4], "rev-vdW-DF2": [-13.4, -13.1, -13.6, -14.0], "optB88-vdW": [-11.8, -12.2, -12.8, -13.3], "spread": [3.5, 4.5, 4.2, 3.6]}}]}, "run_times": ["placing of the adsorbate's starts, by geometry alone: 10 s on 4 vCPUs (AMD EPYC).", "relaxations with a learned potential, and not DFT, 2 runs (139 atoms): 1 to 43 s each on one shared H100.", "anneals by molecular dynamics, and relaxations with a learned potential, and not DFT, 3 runs (139 atoms): 20 to 84 s each on one shared H100.", "search for poses with the learned potential PET-MAD-S 1.6.0 and D3 (139 atoms): 1,981 s on 16 vCPUs (AMD EPYC).", "r²SCAN+rVV10 relaxation, with the learned potential PET-MAD choosing the steps, 9 runs (108 to 139 atoms): 86 to 1,642 s each on 32 vCPUs (AMD EPYC, Intel Xeon).", "r²SCAN+rVV10 single point, with a search for lower electronic states, 10 runs (108 to 139 atoms): 704 to 2,858 s each on 32 vCPUs (AMD EPYC, Intel Xeon).", "r²SCAN+rVV10 relaxation of a molecule in the DFT code, with the learned potential PET-MAD choosing the steps (31 atoms): 83 s on 16 vCPUs (Intel Xeon).", "r²SCAN+rVV10 single point of a molecule in the DFT code, with a search for lower electronic states (31 atoms): 40 s on 16 vCPUs (AMD EPYC).", "search for the step's paths with the learned potential PET-MAD and D3(BJ), 2 runs (139 atoms): 3,635 to 4,897 s each on 16 vCPUs (AMD EPYC, Intel Xeon).", "r²SCAN+rVV10 search for saddles and their ends in the DFT code, with the learned potential PET-MAD choosing the steps, 2 runs (139 atoms): 4,451 to 20,211 s each on 32 vCPUs (AMD EPYC).", "rev-vdW-DF2 single point, with a search for lower electronic states, 3 runs (108 to 139 atoms): 430 to 496 s each on 32 vCPUs (AMD EPYC, Intel Xeon).", "optB88-vdW single point, with a search for lower electronic states, 3 runs (108 to 139 atoms): 273 to 492 s each on 32 vCPUs (AMD EPYC).", "RPBE single point, with a search for lower electronic states, 3 runs (108 to 139 atoms): 459 to 823 s each on 32 vCPUs (AMD EPYC, Intel Xeon).", "rev-vdW-DF2 single point of a molecule in the DFT code, with a search for lower electronic states (31 atoms): 26 s on 16 vCPUs (AMD EPYC).", "optB88-vdW single point of a molecule in the DFT code, with a search for lower electronic states (31 atoms): 25 s on 16 vCPUs (AMD EPYC).", "RPBE single point of a molecule in the DFT code, with a search for lower electronic states (31 atoms): 29 s on 16 vCPUs (Intel Xeon).", "rev-vdW-DF2 single points on 3 structures in the DFT code, with a search for lower electronic states, 2 runs (139 atoms): 3,714 to 4,762 s each on 32 vCPUs (Intel Xeon).", "optB88-vdW single points on 3 structures in the DFT code, with a search for lower electronic states, 2 runs (139 atoms): 2,548 to 2,621 s each on 32 vCPUs (AMD EPYC, Intel Xeon).", "RPBE single points on 3 structures in the DFT code, with a search for lower electronic states, 2 runs (139 atoms): 1,511 to 3,701 s each on 32 vCPUs (AMD EPYC, Intel Xeon).", "r²SCAN+rVV10 force constants by finite differences in the DFT code, 21 runs (139 atoms): 1,225 to 5,898 s each on 32 vCPUs (AMD EPYC, Intel Xeon).", "r²SCAN+rVV10 force constants by finite differences in the DFT code (31 atoms): 1,334 s on 16 vCPUs (AMD EPYC)."]}